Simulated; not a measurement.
{"formula": "Ti4Co3Ir", "space_group": "R-3m", "property": "Bader charges", "method": {"name": "r²SCAN, with Bader's analysis of the density", "program": "our DFT code", "known_error": "In our tests on over 100 crystals, our DFT code's and VASP's mean charges of an element differed by 0.01 e in the median, and by about 0.3 e at most, in perchlorates, where our DFT code's match a calculation with all the electrons."}, "notes": ["Sites are numbered by element in the order of the structure's list, and are given only where an element's atoms differ by 0.05 e or more.", "A Bader charge is not an oxidation state: in a salt it's usually smaller, and in an alloy it also counts how the atoms share the space.", "Our own script averages the atoms' charges, and gives any maximum of the density on a bond between two like atoms of a non-metal or metalloid to those atoms.", "Electrons between the atoms, as in an electride, count as an atom's unless the density has a maximum there.", "The values leave out spin–orbit coupling.", "The remaining notes are on the crystal's structure and ground state.", "r²SCAN can give a metal moments that are too large, or that the real one lacks, and can choose the wrong order."], "values": {"mean_charges_e": {"Ti": 1.39, "Co": -1.09, "Ir": -2.29}, "charges_of_unlike_sites_e": {"Ti1": 1.43, "Ti2": 1.35, "Co1": -1.32, "Co2": -0.97}, "mean_basin_volumes_Å3": {"Ti": 9.6, "Co": 16.1, "Ir": 23.6}}, "structure": {"cell": {"a": 4.272, "c": 20.971}, "sites": [["Ti", "6c", 0, 0, 0.1226], ["Ti", "6c", 0, 0, 0.3726], ["Co", "3a", 0, 0, 0], ["Co", "6c", 0, 0, 0.2499], ["Ir", "3b", 0, 0, 0.5]], "relaxed_in": "r²SCAN", "starting_structure": "a calculated one from the Alexandria database"}, "ground_state": {"method": "r²SCAN", "program": "our DFT code", "energy_above_hull_meV_per_atom": 0, "magnetic_order": "ferromagnetic"}, "run_times": {"this_property": ["Our DFT code, r²SCAN single point with Bader charges (8 atoms, 864 k-points, spin-polarised): 94 s on 4 vCPUs (AMD EPYC)."]}}